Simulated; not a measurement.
{"formula": "Ag4Ga3", "space_group": "R-3", "property": "optical response and colour of a metal", "method": {"name": "r²SCAN", "program": "dft", "known_error": "In our tests on 21 metals, its reflectance near 633 nm missed the measured one by 4 percentage points in the median, but by 19 to 28 in copper, TiN and AuAl₂, and in an earlier test by 38 in VN."}, "notes": ["The spectrum is that of independent particles, without local fields or spin–orbit coupling. The free electrons' damping isn't calculated, but taken as 0.1 eV. The transitions between bands are smeared by 0.1 eV, and their lifetimes, which would smooth peaks and dips, are left out.", "A reflectance is a flat surface's at normal incidence, and the colour is that of its mirror reflection in daylight. They and ε are means over polarisations. The film is free-standing and has that mean ε, and the sunlight is AM1.5G. The sphere is far smaller than the wavelength, and a value for a range is a mean over photon energy.", "r²SCAN puts the filled d bands of Ag too high, so any transitions from them begin too low, in a true metal by some tenths of an eV.", "The lowest plasmon is taken as the first energy at which ε₁ rises through zero with an ε₂ under 2, or under 5 if that zero is sharp. The strongest peak of energy loss can lie far higher. Over 8 eV ε₁ often grazes zero, so the plasmon can be many eV wide, and another zero could have counted. Its energy hasn't been tested against measurement."], "caution": "The crystal's structure or ground state is in some doubt; see the notes after the results.", "structure": {"cell": {"a": 11.964, "c": 5.862}, "sites": [["Ag", "3a", 0, 0, 0], ["Ag", "3b", 0, 0, 0.5], ["Ag", "18f", 0.0352, 0.2408, 0.3109], ["Ga", "18f", 0.04, 0.228, 0.808]], "relaxed_in": "r²SCAN", "starting_structure": "a calculated one from the Alexandria database"}, "values": {"unscreened_plasma_energy_of_free_electrons_eV": 5.22, "least_unscreened_plasma_energy_over_polarisations_eV": 5.01, "polarisation_of_plasmon_and_onset": "along c", "lowest_plasmon_eV": 10.43, "interband_onset_eV": null, "reflectance_percent": {"450 nm": 75, "550 nm": 75, "633 nm": 77, "650 nm": 77}, "permittivity_at_633_nm": {"ε1": -22, "ε2": 21}, "interband_ε2": {"0.5 eV": 141, "0.75 eV": 88, "1 eV": 69, "1.25 eV": 53, "1.5 eV": 38, "2 eV": 20, "3 eV": 9.2, "5 eV": 3.3}, "plasmonic_quality_−ε1/ε2_at_633_nm": 1.0, "colour_CIELAB": {"L*": 90, "a*": 1, "b*": 1, "C*": 1}, "sunlight_absorbed_by_an_opaque_piece_percent": 22, "daylight_through_a_10_nm_film_percent": 18, "width_of_hyperbolic_range_eV": 0.0, "absorption_of_a_small_sphere_in_water_um2_per_um3": {"400 to 700 nm": 11, "700 to 1350 nm": 2.2}, "mean_interband_ε2_from_800_to_2500_nm": 73}, "ground_state": {"method": "r²SCAN", "program": "dft", "energy_above_hull_meV_per_atom": 76, "magnetic_order": "none"}, "notes_on_the_results": {"notes": ["The free electrons' plasma energy is 5.22 eV (5.0 across c and 5.6 along c). The plasmon is given for light polarised along c, where the crystal conducts best. With the transitions between bands, the lowest plasmon lies at 10.43 eV, where that polarisation's ε₁ rises through zero and ε₂, with the free electrons' part, is 1.6.", "For light polarised along c, the ε₂ of the transitions between bands is already over 1 at 0.3 eV, the lowest energy that is looked at, so no onset is given. A clear window, in which it stays under 1 just above the plasmon, is looked for only where the plasmon lies under 5 eV.", "At 633 nm, depending on the polarisation, it reflects 76% across c and 80% along c, a contrast of 4 points.", "The absorption of a small sphere of it in water has no strong, clear peak between 0.5 and 5 eV, but rises to 157 μm² per μm³ by 5 eV. The sphere's plasmon needs ε₁ near −3.5 and a small ε₂.", "The remaining notes are on the crystal's structure and ground state.", "The crystal's relaxation moved far from the starting structure."]}, "run_times": {"this_property": ["r²SCAN single point with independent-particle optics (14 atoms, 320 k-points, 189 bands, k·p interpolation between the k-points): 60 s on 16 vCPUs (Intel Xeon)."]}}